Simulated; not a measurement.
{"material": "amorphous SiO₂/largely crystalline HfO₂ with an oxide layer of 75% Gd and 25% In", "family": "dipole layers between amorphous silica and largely crystalline hafnia", "design": {"dopant": "Gd", "codopant": "In", "share": 25}, "added_cations_1e14_per_cm2": {"Gd": 5.44, "In": 1.81}, "method": "Learned potentials made this structure. NEP89 quenched the two films, and PET-MAD relaxed them, and then, with every mass set to 25 u, melted the middle of the stack at 5000 K, held it at 3200 K for 4.5 ps, cooled it to 1400 K in 9 ps and then to 100 K, and relaxed it. r²SCAN in VASP at 420 eV (PAW, Γ point, dipole correction) then relaxed it for up to 12 steps, towards 0.12 eV/Å. Atoms tagged 0 stayed where the potentials put them, and those tagged 2 moved as one body. A threshold shift is the vacuum step of a blank, which is the same stack with a layer of HfO₂, less this stack's. The learned potential is poor for open 4f shells, so it melted Y in place of Gd, and only the DFT relaxation tells the two apart. There Gd is trivalent, with its 4f electrons held in the core, so their levels are left out of the gap. Our DFT code has no PAW file of Eu, Gd or Yb with 4f in the core, so VASP calculated these cells. The undoped ones are our DFT code's.", "check_against_measurements": "This method missed its check: for six elements, differences between mean shifts were 0.32 V off, where 0.25 was allowed and predicting no change gives 0.44. That supports a large change's direction, and not its size. The other quantities are unchecked. Measured with Gd alone, in other stacks: about −0.35 V from a cap of unknown dose, though +0.11 V without the gate's silicon overlayer (Caraveo-Frescas et al., Applied Physics Letters, 2012). No measured shift was compared for In.", "limits": "There is no silicon channel, gate metal or fixed charge, and the layer was put at the interface by hand. The potentials have no explicit long-range electrostatics. PET-MAD's energies favour large dipoles more than r²SCAN's do, so it probably exaggerates differences between layers. The slab's free faces can set its gap. The melt's height is fixed by an assumed volume for each oxide, which the added thickness mostly repeats.", "note": "This is one small glass. Its step scatters from glass to glass by 0.6 to 1.2 V, depending on the layer, so only the mean of many is a prediction. A state's shares are of its weight inside VASP's PAW spheres, and another division would give other shares.", "zero_of_the_shifts": "The blank only adds HfO₂ to HfO₂, which should shift nothing, yet its vacuum step lies 0.26 ± 0.05 V from that of the stack with no layer, for an unknown cause. So the zero of these shifts is unsure by about that much, and those from the blank were mostly more negative than the measured ones.", "threshold_shift_of_all_cells_V": {"mean": -0.324, "standard_error": 0.075, "cells": 127, "mean_from_the_stack_with_no_layer": -0.064}, "r2SCAN": {"vacuum_step_hafnia_less_silica_eV": -2.226, "slab_gap_eV": 4.144, "highest_filled_state_shares": {"O": 0.91, "Si": 0.0, "Hf": 0.01, "In": 0.0, "Gd": 0.08}, "lowest_empty_state_shares": {"O": 0.15, "Si": 0.0, "Hf": 0.85, "In": 0.0, "Gd": 0.0}, "threshold_shift_V": 0.931, "largest_force_left_eV_per_angstrom": 0.126, "dopants": {"Gd": {"effective_coordination_number": 5.29, "oxygen_bond_angstrom": 2.281, "share_of_its_oxygens_on_Si": 0.4, "share_of_its_oxygens_on_Hf": 0.64}, "In": {"effective_coordination_number": 4.72, "oxygen_bond_angstrom": 2.133, "share_of_its_oxygens_on_Si": 0.4, "share_of_its_oxygens_on_Hf": 0.6}}, "Si_O_Si_bridges": 42, "oxygens_on_one_Si": 12, "O_O_bonds": 0}, "structure_from_the_learned_potentials": {"cell_angstrom": [10.5, 10.5, 29.0], "elements": "O O Si O O O O Si O O O Si O O O Si O Si Si O O O O O O O Si O Si Si O O O Si O O Si O Si O Si O O O O Si O O Si O Si O O O O Si O O Si O O Si Si O O Si Si O Si Si O O O O Hf O O O O O O O O O Hf Hf O Hf Hf O O Hf O Hf O O O Hf O Hf Hf O O O O O O Hf Hf O O O Hf Hf O O Hf O Hf O O Hf O O O Hf O O O O Hf Hf O Hf O O O Hf O O O O Hf Hf O In O Gd O Gd O O Gd O O O Gd O Gd Gd O In O O", "tags": "10001001100001100100101100100110101011111001100111110011100001001111001122121112221222121112211211212121222122111212121122221221111222112111212111111111111111111111", "positions_angstrom": [[6.322, 9.152, 9.713], [10.329, 9.98, 5.32], [3.38, 1.358, 6.023], [6.757, 5.049, 8.217], [0.941, 9.22, 9.67], [6.169, 8.656, 5.52], [4.841, 9.188, 7.702], [2.32, 9.358, 10.531], [5.233, 6.53, 12.104], [3.032, 5.545, 5.095], [8.821, 7.913, 5.396], [7.364, 7.682, 6.063], [7.902, 3.769, 6.248], [8.165, 7.321, 10.146], [1.727, 2.572, 12.632], [0.332, 0.782, 6.138], [10.494, 8.426, 7.428], [4.172, 2.114, 9.033], [10.331, 9.633, 8.517], [9.469, 2.91, 8.244], [9.352, 4.247, 10.678], [4.723, 3.605, 8.844], [4.564, 6.164, 9.621], [5.399, 1.047, 9.229], [10.488, 4.592, 6.54], [1.016, 7.548, 5.129], [10.266, 3.467, 9.576], [3.54, 8.05, 5.757], [9.413, 3.357, 6.683], [3.866, 6.56, 11.088], [1.162, 7.36, 18.036], [0.295, 0.471, 7.742], [0.507, 2.208, 10.325], [10.304, 8.426, 5.798], [2.928, 5.4, 11.652], [1.853, 0.997, 5.702], [1.823, 1.742, 11.179], [2.949, 7.946, 11.11], [0.553, 2.935, 13.858], [7.694, 5.386, 12.587], [9.736, 8.69, 15.225], [9.912, 2.078, 5.816], [6.963, 6.157, 5.759], [6.224, 4.462, 10.748], [0.86, 4.55, 9.009], [3.625, 4.202, 5.861], [1.872, 6.428, 7.26], [1.933, 0.138, 11.522], [7.684, 8.459, 9.146], [3.596, 9.893, 9.727], [5.571, 4.88, 9.34], [8.275, 8.501, 14.504], [3.558, 1.579, 7.63], [3.666, 2.724, 5.171], [5.356, 4.155, 13.28], [5.073, 9.952, 9.1], [3.131, 2.157, 10.301], [4.324, 0.111, 5.556], [2.386, 6.914, 5.776], [5.187, 4.408, 6.228], [7.48, 7.823, 7.662], [7.01, 9.501, 13.958], [4.714, 9.126, 6.101], [2.556, 3.998, 7.084], [9.882, 7.187, 15.864], [9.264, 4.903, 12.175], [6.101, 5.091, 12.236], [0.563, 9.173, 14.542], [6.7, 4.818, 6.605], [1.29, 4.928, 7.496], [9.976, 6.337, 12.418], [8.822, 9.662, 9.065], [6.436, 5.725, 23.841], [1.186, 8.479, 22.08], [8.283, 6.021, 16.515], [1.178, 5.751, 21.889], [4.77, 7.312, 17.996], [8.353, 2.102, 18.01], [9.726, 4.62, 16.458], [4.69, 8.481, 22.069], [4.689, 0.506, 21.884], [6.437, 0.475, 23.836], [6.318, 9.789, 20.291], [2.934, 5.726, 23.835], [9.939, 9.599, 22.378], [8.184, 1.762, 23.473], [2.933, 4.662, 20.267], [8.185, 7.011, 23.471], [1.252, 0.829, 19.672], [3.113, 1.843, 19.428], [4.765, 4.289, 18.178], [4.686, 1.764, 23.467], [4.685, 3.229, 22.078], [4.687, 0.672, 19.877], [6.425, 1.849, 19.854], [9.936, 8.164, 23.905], [6.559, 9.384, 16.757], [8.372, 0.946, 19.899], [6.434, 8.166, 23.893], [4.649, 5.784, 19.688], [4.686, 7.016, 23.462], [7.22, 0.432, 14.746], [6.434, 2.916, 23.902], [1.464, 4.716, 18.001], [1.182, 3.227, 22.078], [9.933, 5.722, 23.841], [8.192, 8.476, 22.08], [9.983, 8.648, 18.565], [9.931, 4.346, 22.371], [9.933, 2.914, 23.898], [10.064, 1.952, 20.014], [9.944, 7.173, 19.937], [8.185, 5.994, 19.815], [2.933, 4.347, 22.371], [8.168, 9.988, 18.55], [2.939, 8.165, 23.892], [2.949, 8.596, 18.386], [9.939, 0.473, 23.85], [6.495, 3.274, 18.419], [4.641, 9.934, 18.321], [2.934, 2.915, 23.898], [2.939, 9.598, 22.367], [8.192, 0.5, 21.893], [4.687, 5.751, 21.885], [8.203, 7.415, 18.084], [1.184, 1.762, 23.47], [2.94, 0.474, 23.835], [6.608, 6.078, 15.634], [6.413, 7.029, 19.956], [6.01, 1.696, 17.085], [7.744, 0.504, 16.696], [6.436, 4.347, 22.372], [8.182, 3.222, 22.078], [1.183, 7.013, 23.469], [7.802, 4.826, 18.142], [10.029, 9.9, 20.201], [8.183, 5.75, 21.889], [1.285, 5.915, 19.698], [1.221, 9.87, 18.216], [2.913, 9.874, 20.212], [1.182, 0.504, 21.889], [9.927, 4.661, 20.038], [6.443, 9.598, 22.367], [6.38, 8.608, 18.638], [9.539, 9.759, 16.5], [10.059, 3.435, 18.202], [0.136, 1.664, 14.7], [1.145, 5.813, 16.049], [9.813, 3.743, 13.174], [4.734, 0.066, 15.994], [3.124, 1.501, 16.034], [7.336, 9.358, 12.397], [3.247, 4.439, 13.468], [3.185, 5.932, 15.153], [3.0, 7.104, 19.808], [3.21, 8.964, 16.362], [4.802, 7.238, 15.626], [6.443, 4.511, 20.234], [2.912, 3.036, 17.599], [1.242, 0.311, 15.95], [1.436, 3.991, 14.738], [8.45, 7.68, 12.105], [0.979, 1.91, 17.827], [5.504, 9.02, 14.381]]}, "structure_after_r2SCAN": {"cell_angstrom": [10.5, 10.5, 29.0], "elements": "O O Si O O O O Si O O O Si O O O Si O Si Si O O O O O O O Si O Si Si O O O Si O O Si O Si O Si O O O O Si O O Si O Si O O O O Si O O Si O O Si Si O O Si Si O Si Si O O O O Hf O O O O O O O O O Hf Hf O Hf Hf O O Hf O Hf O O O Hf O Hf Hf O O O O O O Hf Hf O O O Hf Hf O O Hf O Hf O O Hf O O O Hf O O O O Hf Hf O Hf O O O Hf O O O O Hf Hf O In O Gd O Gd O O Gd O O O Gd O Gd Gd O In O O", "tags": "10001001100001100100101100100110101011111001100111110011100001001111001122121112221222121112211211212121222122111212121122221221111222112111212111111111111111111111", "positions_angstrom": [[6.336, 9.094, 9.725], [10.329, 9.98, 5.32], [3.38, 1.358, 6.023], [6.757, 5.049, 8.217], [0.962, 9.174, 9.658], [6.169, 8.656, 5.52], [4.841, 9.188, 7.702], [2.348, 9.261, 10.531], [5.298, 6.436, 12.204], [3.032, 5.545, 5.095], [8.821, 7.913, 5.396], [7.364, 7.682, 6.063], [7.902, 3.769, 6.248], [8.225, 7.234, 10.06], [1.752, 2.43, 12.563], [0.332, 0.782, 6.138], [10.494, 8.426, 7.428], [4.205, 2.095, 9.018], [10.331, 9.633, 8.517], [9.469, 2.91, 8.244], [9.432, 4.112, 10.708], [4.723, 3.605, 8.844], [4.626, 6.157, 9.68], [5.415, 1.011, 9.225], [10.488, 4.592, 6.54], [1.016, 7.548, 5.129], [10.318, 3.4, 9.552], [3.54, 8.05, 5.757], [9.413, 3.357, 6.683], [3.926, 6.492, 11.149], [1.505, 7.13, 17.765], [0.295, 0.471, 7.742], [0.566, 2.105, 10.231], [10.304, 8.426, 5.798], [3.028, 5.277, 11.667], [1.853, 0.997, 5.702], [1.847, 1.633, 11.111], [2.973, 7.861, 11.165], [0.66, 2.785, 13.843], [7.873, 5.368, 12.529], [10.038, 8.491, 14.938], [9.912, 2.078, 5.816], [6.963, 6.157, 5.759], [6.304, 4.449, 10.728], [0.885, 4.518, 9.011], [3.625, 4.202, 5.861], [1.872, 6.428, 7.26], [1.955, 0.047, 11.509], [7.704, 8.43, 9.142], [3.643, 9.804, 9.772], [5.6, 4.864, 9.346], [8.594, 8.386, 14.172], [3.558, 1.579, 7.63], [3.666, 2.724, 5.171], [5.635, 4.02, 13.262], [5.101, 9.909, 9.109], [3.189, 2.088, 10.311], [4.324, 0.111, 5.556], [2.386, 6.914, 5.776], [5.187, 4.408, 6.228], [7.48, 7.823, 7.662], [7.363, 9.452, 13.637], [4.714, 9.126, 6.101], [2.556, 3.998, 7.084], [10.13, 7.002, 15.596], [9.413, 4.81, 12.173], [6.282, 5.041, 12.23], [0.877, 8.942, 14.246], [6.7, 4.818, 6.605], [1.29, 4.928, 7.496], [10.223, 6.205, 12.35], [8.832, 9.646, 9.088], [6.803, 5.416, 23.515], [1.553, 8.17, 21.755], [8.587, 5.796, 16.25], [1.545, 5.442, 21.564], [5.107, 7.068, 17.687], [8.702, 1.88, 17.76], [10.029, 4.419, 16.221], [5.057, 8.172, 21.743], [5.056, 0.196, 21.558], [6.804, 0.166, 23.511], [6.647, 9.468, 19.972], [3.301, 5.417, 23.509], [10.306, 9.29, 22.052], [8.551, 1.453, 23.148], [3.295, 4.39, 19.957], [8.552, 6.702, 23.145], [1.642, 0.555, 19.371], [3.498, 1.536, 19.09], [5.148, 4.048, 17.918], [5.053, 1.454, 23.142], [5.052, 2.92, 21.753], [5.078, 0.386, 19.558], [6.796, 1.556, 19.591], [10.303, 7.854, 23.58], [6.943, 9.15, 16.451], [8.754, 0.69, 19.616], [6.801, 7.857, 23.567], [5.004, 5.529, 19.38], [5.053, 6.706, 23.137], [7.539, 0.325, 14.526], [6.801, 2.607, 23.576], [1.796, 4.5, 17.745], [1.549, 2.917, 21.752], [10.3, 5.412, 23.515], [8.559, 8.166, 21.755], [10.326, 8.391, 18.28], [10.298, 4.036, 22.045], [10.3, 2.605, 23.573], [10.455, 1.655, 19.739], [10.295, 6.897, 19.628], [8.538, 5.731, 19.517], [3.3, 4.038, 22.045], [8.518, 9.753, 18.274], [3.306, 7.856, 23.566], [3.32, 8.341, 18.074], [10.306, 0.164, 23.524], [6.854, 3.019, 18.181], [5.0, 9.667, 17.999], [3.3, 2.606, 23.572], [3.306, 9.289, 22.041], [8.558, 0.191, 21.567], [5.054, 5.442, 21.56], [8.55, 7.177, 17.818], [1.551, 1.453, 23.144], [3.307, 0.165, 23.509], [6.946, 5.92, 15.336], [6.759, 6.738, 19.634], [6.339, 1.44, 16.891], [8.107, 0.288, 16.445], [6.803, 4.038, 22.047], [8.549, 2.913, 21.752], [1.55, 6.704, 23.144], [8.093, 4.604, 17.854], [10.393, 9.611, 19.903], [8.55, 5.441, 21.563], [1.646, 5.67, 19.414], [1.574, 9.619, 17.912], [3.285, 9.582, 19.897], [1.548, 0.195, 21.563], [10.261, 4.384, 19.746], [6.81, 9.289, 22.042], [6.712, 8.326, 18.299], [9.86, 9.532, 16.226], [10.424, 3.182, 17.906], [0.217, 1.49, 14.651], [1.454, 5.667, 15.817], [9.945, 3.688, 13.232], [5.1, -0.111, 15.663], [3.45, 1.325, 15.668], [7.8, 9.425, 12.102], [3.478, 4.076, 13.337], [3.497, 5.624, 14.961], [3.359, 6.829, 19.483], [3.559, 8.737, 16.057], [5.111, 7.035, 15.181], [6.817, 4.215, 19.951], [3.273, 2.849, 17.275], [1.579, 0.089, 15.679], [1.69, 3.709, 14.712], [8.855, 7.661, 11.912], [1.347, 1.658, 17.565], [5.866, 8.922, 14.005]]}, "run_times": ["melt and quench of 2 cells with the learned potential PET-MAD, 64 runs (164 atoms): 2,525 to 8,018 s each on 4 vCPUs (AMD EPYC, Intel Xeon).", "r²SCAN relaxation in VASP, 128 runs (164 atoms): 1,011 to 12,956 s each on 16 vCPUs (AMD EPYC, Intel Xeon).", "HSE06 single point in VASP, 4 runs (164 atoms): 1,352 to 2,880 s each on 16 vCPUs (AMD EPYC)."]}